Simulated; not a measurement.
{"formula": "Cs2NaGaP2", "space_group": "Ibam", "property": "refractive index and optical absorption", "method": {"name": "r²SCAN+rVV10 by independent particles, moved to HSE06's gap, without excitons, local fields, phonons or spin–orbit coupling", "program": "dft", "known_error": "In our tests on 54 crystals with direct gaps over 1.2 eV, it missed the refractive index measured below the gap by 3% on average, while Abbe numbers were about a quarter too high, and absorption near the edge was often only half the measured."}, "notes": ["The onsets share the error of HSE06's gap. In our tests on 150 semiconductors to which it gave 1 to 4 eV, HSE06 missed the measured gap by 0.3 eV on average, and was up to about 1 eV too narrow in ionic ones.", "The remaining notes are on the crystal's structure and ground state.", "The gap in r²SCAN+rVV10 is typically 20 to 30% too narrow, by our tests."], "structure": {"cell": {"a": 6.705, "b": 15.879, "c": 6.444}, "sites": [["Cs", "8j", 0.2311, 0.1744, 0], ["Na", "4a", 0, 0, 0.25], ["Ga", "4b", 0.5, 0, 0.25], ["P", "8j", 0.1978, 0.4186, 0]], "relaxed_in": "r²SCAN+rVV10", "starting_structure": "a calculated one from the Materials Project"}, "values": {"refractive_index_at_long_wavelengths": 2.54, "electronic_permittivity": 6.43, "refractive_index_at_589_nm": 2.85, "refractive_index_at_589_nm_by_polarisation": {"along a": 2.81, "along b": 2.73, "along c": 2.99}, "birefringence_at_long_wavelengths": 0.157, "birefringence_at_589_nm": 0.263, "abbe_number": null, "onset_of_direct_absorption_at_1_per_μm_eV": 2.37, "onset_above_band_gap_eV": 0.21, "onset_of_direct_absorption_at_10_per_μm_eV": 2.82, "direct_absorption_at_589_nm_per_μm": 0, "efficiency_of_an_ideal_solar_cell_0.5_μm_thick_by_direct_absorption_percent": 13.6}, "ground_state": {"method": "r²SCAN+rVV10", "program": "dft", "energy_above_hull_meV_per_atom": 0, "magnetic_order": "none"}, "notes_on_the_results": {"notes": ["Every transition is moved up by 0.47 eV, which makes the least direct gap 2.21 eV, as in HSE06. The band gap in HSE06 is 2.16 eV, and without phonons nothing is absorbed between the two.", "The transition across r²SCAN+rVV10's least direct gap, at Γ, is forbidden or nearly so: its Kane energy 2|p|²/m is under 0.01 eV. The first transition at that point whose mean Kane energy is 1 eV or more lies 0.37 eV higher.", "Some polarisation reaches 1 per μm at 2.33 eV, and at 2.66 eV all of them do, a spread of 0.33 eV. By axis, it is first reached at 2.40 eV along a, 2.66 eV along b and 2.33 eV along c.", "Up to 9 eV, the mean ε₂, smoothed by 0.1 eV, has peaks of 11 at 4.2 eV and 13 at 5.0 eV.", "The mean index rises by 0.3846 from 656 to 486 nm, for an Abbe number of 4.8, which doesn't count, since the crystal absorbs at or near those wavelengths.", "Sunlight (AM1.5G) offers 11.4 mA/cm² above the band gap of 2.16 eV, of which a film 500 nm thick on a mirror, with no reflection at its front, absorbs 8.0 by direct transitions. With only the radiative loss of a perfect absorber with that gap, a film's efficiency would be 13.6%."]}, "run_times": {"this_property": ["HSE06 single point with band energies (12 atoms, 32 k-points, bands at 9 k-points): 26 s on 16 vCPUs (Intel Xeon).", "r²SCAN+rVV10 single point with independent-particle optics (12 atoms, 72 k-points, 36-point k-mesh for the optics, 111 bands, k·p interpolation between the k-points): 51 s on 4 vCPUs (Intel Xeon).", "r²SCAN+rVV10 single point with independent-particle optics (12 atoms, 72 k-points, 1 k-point for the optics, 23 empty bands): 38 s on 4 vCPUs (Intel Xeon).", "Together these used 13 vCPU-minutes."]}}